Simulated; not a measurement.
{"formula": "Ba2LaTaO6", "space_group": "C2/m", "property": "point defect", "of": {"defect": "Cr on Ta's site"}, "method": {"name": "HSE06 supercell at one k-point, with the atoms held where r²SCAN left them after a search in PBEsol, and corrected for its size", "program": "VASP 6.6.1, with our DFT code for the band gap and the permittivities, and pydefect 0.10.1 for the correction", "known_error": "Twelve levels of V to Ni in five semiconductors, none an oxide or halide, lay 0.2 eV too near the valence band on average and up to 0.75."}, "notes": ["Charges from +1 to −3 were calculated, in a supercell of 60 atoms whose images lie 10.5 Å apart. There, at one mean-value k-point, away from Γ, VASP relaxed 26 defect structures with PBEsol, and then, with r²SCAN, the best at each charge that the defect held. A relaxation stops, often at its first step in the second functional, once it is predicted to gain under 4 meV more in the first or 8 meV in the second, and that gain is counted. One that runs out of steps may have up to 50 meV left. The size correction (after Kumagai and Oba) uses a static permittivity of 30 to 48 by axis.", "Only the nearest neighbours are listed, so longer bonds may be left out.", "In such a compound of Ta, HSE06's gap may be too wide as well as too narrow, and the levels' depths err with it.", "The remaining notes are on the crystal's structure and ground state.", "In a wide-gap oxide of Ti, V, Nb, Ta, Mo or W, the gap in r²SCAN is typically 0 to 15% below the measured edge of absorption, by our tests."], "caution": "Some of these results are doubtful; see the notes after them.", "structure": {"cell": {"a": 10.533, "b": 6.094, "c": 6.169, "beta": 125.14}, "sites": [["Ba", "4i", 0.2479, 0, 0.7412], ["La", "2a", 0, 0, 0], ["Ta", "2d", 0, 0.5, 0.5], ["O", "4i", 0.2738, 0, 0.2023], ["O", "8j", 0.0394, 0.269, 0.3145]], "relaxed_in": "r²SCAN", "starting_structure": "a calculated one from the Materials Project"}, "values": {"host_band_gap_eV": 5.1, "stable_charges": [1, 0, -1, -2], "transition_levels": [{"charges": "+1/0", "above_valence_band_eV": 0.77, "below_conduction_band_eV": 4.32}, {"charges": "0/-1", "above_valence_band_eV": 1.48, "below_conduction_band_eV": 3.62}, {"charges": "-1/-2", "above_valence_band_eV": 2.3, "below_conduction_band_eV": 2.79}]}, "ground_state": {"method": "r²SCAN", "program": "our DFT code", "energy_above_hull_meV_per_atom": 0, "magnetic_order": "none"}, "notes_on_the_results": {"notes": ["VASP then ran HSE06 on five of the defect's structures and on the perfect cell, with the atoms held. Those are the states that were stable in r²SCAN or might become so, with any other spin that lay lowest in PBEsol but that neither of the two could hold, and the hybrid hasn't tested any other charge. The valence-band top is the perfect cell's highest level, moved by r²SCAN's step from its k-point to the true top, and the gap of 5.1 eV is HSE06's by our DFT code. These values leave out spin–orbit coupling, which hardly changes the ground state's gap.", "As the Fermi level rises through the gap, the defect's charge goes from +1 to 0, then −1, then −2. (+1/0) lies 0.77 eV above the valence-band top and 4.32 eV below the conduction-band bottom. (0/−1) lies 1.48 eV above the valence-band top and 3.62 eV below the conduction-band bottom. (−1/−2) lies 2.30 eV above the valence-band top and 2.79 eV below the conduction-band bottom.", "Counting from the valence-band top, the study from r²SCAN's energies, in the same gap, has (+1/0) at 1.50 eV; (0/−1) at 2.03 eV; (−1/−2) at 2.72 eV.", "At a charge of +1, it has 6 O at 1.84 to 1.88 Å, where Ta had 6 O at 2.00 Å. At a charge of 0, with one unpaired electron and 85% of the atoms' spin on one Cr, it has 6 O at 1.81 to 1.96 Å, where Ta had 6 O at 2.00 Å. At a charge of −1, with two unpaired electrons and 95% of the atoms' spin on one Cr, it has 6 O at 1.93 to 2.01 Å, where Ta had 6 O at 2.00 Å. At a charge of −2, with three unpaired electrons and 98% of the atoms' spin on one Cr, it has 6 O at 2.03 Å, where Ta had 6 O at 2.00 Å.", "In HSE06 some of the charge is in a band at a charge of −3, so that state is left out.", "At a charge of −1 at least one starting structure didn't settle, or rearranged the whole cell, and is left out. Where Cr has a partly filled d or f shell, its levels are less sure, since its structures and spins come from semilocal functionals, and a hybrid too can misplace such a shell."]}, "run_times": {"this_property": ["Our DFT code, r²SCAN single point (10 atoms, 60 k-points): 7 s on 4 vCPUs (AMD EPYC).", "Our DFT code, HSE06 single point with band energies (10 atoms, 3×3×3 k-mesh, bands at 8 k-points): 31 s on 16 vCPUs (AMD EPYC).", "Our DFT code, r²SCAN single point with band energies (10 atoms, 5×5×5 k-mesh, bands at 4 k-points): 15 s on 4 vCPUs (Intel Xeon).", "Our DFT code, r²SCAN DFPT Γ-point phonons, permittivity and Born charges with their ground state (10 atoms, 60 k-points, further k-points of its own for the field's response): 18 s on 16 vCPUs (AMD EPYC).", "pydefect, finite-size charge corrections, 29 runs: 2 to 3 s each on 4 vCPUs, summing to 68 s.", "Its runs, timed or not, include those on the perfect crystal, and the semilocal search for the defect's structures."]}}